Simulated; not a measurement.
{"formula": "RbIO3", "space_group": "R3m", "property": "elastic stiffness", "method": {"name": "r²SCAN, from the stresses under strains of about 1% with the atoms relaxed, at 0 K", "program": "dft", "known_error": "In our tests of r²SCAN on semiconductors and insulators without moments, the bulk modulus was typically 6% from the measured one (167 crystals), and the shear modulus 4%, mostly too high (57)."}, "notes": ["The constants are the independent ones, in Voigt's notation, with x along a and y in the plane of a and b.", "The first three moduli are a polycrystal's, as Hill's means of Reuss's and Voigt's bounds, and they give the sound speeds and the Debye temperature. The hydrostatic bulk modulus is a single crystal's, in the limit of zero pressure. The minimum conductivity is Cahill's estimate of what vibrations alone would carry in the same solid fully disordered, at high temperature, and isn't the crystal's.", "An elastically stable crystal can still have unstable vibrations.", "The values leave out spin–orbit coupling.", "The remaining notes are on the crystal's structure and ground state.", "The gap in r²SCAN is typically 20 to 30% too narrow, by our tests.", "With spin–orbit coupling a gap in r²SCAN is usually too narrow, so it needn't be nearer the real one than the gap without."], "values": {"bulk_modulus_GPa": 26.5, "shear_modulus_GPa": 16.7, "young_modulus_GPa": 41.3, "poisson_ratio": 0.24, "elastically_stable": true, "elastic_constants_GPa": {"C11": 51.9, "C12": 17.0, "C13": 16.5, "C33": 37.1, "C44": 18.3, "C14": 0.4}, "density_g_per_cm3": 4.61, "hydrostatic_bulk_modulus_GPa": 26.2, "bulk_modulus_bounds_GPa": [26.2, 26.8], "shear_modulus_bounds_GPa": [16.4, 16.9], "universal_anisotropy_index": 0.16, "bulk_over_shear_modulus": 1.59, "young_moduli_along_x_y_z_GPa": [42.5, 42.5, 29.2], "linear_compressibilities_along_x_y_z_per_TPa": [10.2, 10.2, 17.8], "longitudinal_sound_speed_km_per_s": 3.25, "transverse_sound_speed_km_per_s": 1.9, "mean_sound_speed_km_per_s": 2.11, "debye_temperature_K": 236, "minimum_lattice_thermal_conductivity_W_per_m_K": 0.56}, "measured": ["Measured: density 4.56 g/cm³."], "structure": {"cell": {"a": 6.404, "c": 7.915}, "sites": [["Rb", "3a", 0, 0, 0], ["I", "3a", 0, 0, 0.4878], ["O", "9b", 0.1445, 0.8555, 0.3796]], "relaxed_in": "r²SCAN", "starting_structure": "a calculated one from the Materials Project"}, "ground_state": {"method": "r²SCAN", "program": "dft", "energy_above_hull_meV_per_atom": 0, "magnetic_order": "none"}, "run_times": {"this_property": ["r²SCAN relaxation in a fixed cell for the elastic constants, 4 runs (5 atoms, 200 k-points): from 23 s to 31 s (both of those: 4 steps) on 4 vCPUs (AMD EPYC), summing to 1.8 min."]}}